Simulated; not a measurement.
{"formula": "CoNi15Al4", "space_group": "P4/mmm", "property": "magnetic ground state among collinear orders", "method": {"name": "r²SCAN", "program": "dft", "known_error": "On metals of V to Ni other than oxides and halides in our tests, it told rightly whether a magnet has a net moment or is an antiferromagnet in 82 of 96, made strong magnets' net moments 14% too large on average, and gave moments to 13 of 22 that have no magnetic order. Its competing phases and elements may have used any of our builds. Put on one zero, their energies agreed within 0.13 meV per atom in nine of ten, but about one magnetic run in fifty ended in another state."}, "notes": ["The moments are spins alone, and a site's is that within a sphere whose radius is about 0.4 of its atom's shortest bond.", "A label such as Ni1 counts that element's sites, in the structure's order.", "Moments that are too large can reverse the polarisation's sign, as they do in iron.", "r²SCAN puts the magnetic metals Cr, Fe and Co too low in energy beside many of their compounds, so one that has been made can seem unstable, most of all where that element is among its competing phases.", "In our tests r²SCAN made most magnetic metals' net moments too large, a few by over half. A weak moment can be several times too large, and even a large one may not be real."], "caution": "Some of these results are doubtful; see the notes after them.", "structure": {"cell": {"a": 3.516, "c": 17.628}, "sites": [["Co", "1a", 0, 0, 0], ["Ni", "1c", 0.5, 0.5, 0], ["Ni", "2e", 0, 0.5, 0.5], ["Ni", "2h", 0.5, 0.5, 0.1987], ["Ni", "2h", 0.5, 0.5, 0.3995], ["Ni", "4i", 0, 0.5, 0.0978], ["Ni", "4i", 0, 0.5, 0.2993], ["Al", "2g", 0, 0, 0.1998], ["Al", "2g", 0, 0, 0.3999]], "relaxed_in": "r²SCAN", "starting_structure": "a calculated one from the Alexandria database"}, "values": {"magnetic_order": "ferromagnetic", "kind_of_order_is_decided_in_this_method": true, "net_moment_μB_per_formula_unit": 7.98, "magnetisation_T": 0.43, "site_moments_μB": {"Co": 2.1, "Ni1": 0.8, "Ni2": 0.36, "Ni3": 0.4, "Ni4": 0.36, "Ni5": 0.64, "Ni6": 0.35, "Al1": -0.04, "Al2": -0.03}, "spin_polarisation_at_fermi_level_percent": -61, "list_of_orders": [{"order": "parallel spins", "energy_meV_per_magnetic_atom": 0}, {"order": "spins opposed in none of the Co–Ni1 pairs at 2.49 Å, none of the Co–Co pairs at 3.52 Å and all at 17.63 Å", "energy_meV_per_magnetic_atom": 10.5}, {"order": "parallel spins on Co and Ni1 with Ni2 and Ni4 opposed", "energy_meV_per_magnetic_atom": 28}]}, "ground_state": {"method": "r²SCAN", "program": "dft", "energy_above_hull_meV_per_atom": 5}, "notes_on_the_results": {"notes": ["By their coarse meshes of k-points, the list's energies can be several meV off.", "The polarisation is averaged over about 0.1 eV, and is negative since it favours the minority spin.", "This is the lowest state found from 14 collinear starts. The list's distances and energies, per magnetic atom, are from rougher runs with fewer k-points, on the structure relaxed from parallel spins. With the two compared states relaxed and with the full k-points, the best other state lies 11.8 meV per magnetic atom higher. The list leaves out further states, from +46 up. The atoms that count as magnetic here are all of the Co and 1/3 of the Ni."]}}